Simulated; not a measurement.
{"formula": "NaBi2SbO6", "space_group": "R3", "property": "orbital make-up of the electronic states", "method": {"name": "r²SCAN, with Löwdin's projections of the states", "program": "our DFT code", "known_error": "In our tests on 61 crystals, our DFT code and VASP agreed within 0.05 eV on a centre and 1 point on a share nine times in ten, but another choice of orbitals often changes a share by 10 to 60% of itself, and typically moves a centre by 0.1 eV, or by 0.3 for an early metal's d and 0.7 for a metal's p."}, "notes": ["Our DFT code projects the states on free atoms' orbitals, made orthogonal by Löwdin's method, and our own script averages over energy, so counts and shares are approximate.", "A shell's centre is the mean energy of the middle 80% of its filled states, over all its element's atoms, and its marks are the means around their 10% and 90% points. Its count includes its share of the bonds, so a formally empty shell has one too.", "What a shell has below the lowest energy that is counted, as in the 2s bands of N, O and F, is left out, so its count can be short.", "Energies are from the valence-band top, and states are counted down to −12 eV, or −17 for Bi 6s and Sb 5s. A shell may have gaps between its marks, so its centre is a mean and needn't be a level. Weight in a distant band can pull a mark far out, and the centre too.", "The shares of the highest filled and the lowest empty state are means over any states that are degenerate with them. Those within 0.3 eV can differ, since a flatter band nearby can outweigh that state.", "The rest of the states lies in shells that aren't named, such as most elements' outer s, or in no orbital, as between the atoms. Most metals' empty p shells aren't projected on, so their neighbours' counts and shares take in part of that weight.", "These states are calculated without spin–orbit coupling, which would split Bi 6p and Sb 5p.", "The remaining notes are on the crystal's structure and ground state.", "With spin–orbit coupling a gap in r²SCAN is usually too narrow, so it needn't be nearer the real one than the gap without."], "values": {"filled_shells": {"Bi 6s": {"electrons_per_atom": 1.8, "centre_eV": -8.32, "lower_mark_eV": -9.8, "upper_mark_eV": -0.6}, "Bi 6p": {"electrons_per_atom": 1.3, "centre_eV": -3.43, "lower_mark_eV": -4.9, "upper_mark_eV": -1.7}, "Sb 5s": {"electrons_per_atom": 0.7, "centre_eV": -7.71, "lower_mark_eV": -9.4, "upper_mark_eV": -7.0}, "Sb 5p": {"electrons_per_atom": 1.0, "centre_eV": -4.55, "lower_mark_eV": -5.0, "upper_mark_eV": -3.2}, "O 2p": {"electrons_per_atom": 5.0, "centre_eV": -2.42, "lower_mark_eV": -5.5, "upper_mark_eV": -0.7}}, "shares_within_0.3_eV_of_the_valence_band_top_percent": {"O 2p": 81, "Bi 6s": 14, "Bi 6p": 2, "the rest": 2}, "shares_within_0.3_eV_of_the_conduction_band_bottom_percent": {"Bi 6p": 58, "O 2p": 18, "Sb 5s": 4, "Sb 5p": 4, "Bi 6s": 1, "the rest": 15}, "shares_of_the_highest_filled_state_percent": {"O 2p": 82, "Bi 6s": 15, "Bi 6p": 1, "the rest": 2}, "shares_of_the_lowest_empty_state_percent": {"Bi 6p": 58, "O 2p": 20, "Sb 5s": 2, "Sb 5p": 2, "the rest": 17}}, "structure": {"cell": {"a": 5.812, "c": 14.586}, "sites": [["Na", "3a", 0, 0, 0], ["Bi", "3a", 0, 0, 0.2204], ["Bi", "3a", 0, 0, 0.7216], ["Sb", "3a", 0, 0, 0.5125], ["O", "9b", 0.0303, 0.7559, 0.6054], ["O", "9b", 0.0843, 0.3387, 0.1132]], "relaxed_in": "r²SCAN", "starting_structure": "a calculated one from the Alexandria database"}, "ground_state": {"method": "r²SCAN", "program": "our DFT code", "energy_above_hull_meV_per_atom": 28, "magnetic_order": "none"}, "notes_on_the_results": {"notes": ["The remaining notes are on the crystal's structure and ground state.", "Without spin–orbit coupling, a wide gap in r²SCAN of an oxide of Bi is typically within about 10% of the measured edge of absorption."]}, "run_times": {"this_property": ["Our DFT code, r²SCAN single point with density of states (10 atoms, 6×6×6 k-mesh, 12×12×12 k-mesh for the density of states): 36 s on 16 vCPUs (Intel Xeon)."]}}